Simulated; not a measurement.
{"material": "amorphous Hf₇₆Ti₂₄ oxide", "nominal_atomic_percent": {"Hf": 25.33, "O": 66.67, "Ti": 8.0}, "how_its_cells_were_made": "The learned potential PET-MAD-S 1.6 cooled 6 melts of about 100 atoms (starting temperature 4100 to 4500 K) at 90 to 99 K/ps, with its pressure corrected to DFT's, to 45% of their starting temperature, and then to 300 K in a few ps. VASP, in r²SCAN+rVV10 without spin, then relaxed each glass's atoms and volume at 0 K. Springs kept the hot anions from pairing. So fast a quench leaves more disorder than a real glass has, and the composition may really crystallise or unmix.", "cell": "Number 4 of 6. One cell's values scatter about the glass's.", "atoms_in_the_cell": {"Hf": 26, "O": 68, "Ti": 8}, "structure": {"method": "A learned potential's quench, last relaxed in r²SCAN+rVV10 by our DFT code.", "cubic_cell_side_angstrom": 10.588, "positions_angstrom": {"Hf": [[0.48, 6.99, 7.37], [6.29, 2.66, 5.31], [8.53, 2.45, 2.22], [9.45, 9.92, 1.81], [1.92, 0.22, 2.65], [6.19, 10.22, 7.44], [7.07, 0.53, 10.51], [5.39, 10.43, 3.63], [8.68, 2.1, 7.71], [1.3, 3.31, 7.7], [6.77, 3.74, 10.07], [8.97, 4.69, 5.17], [6.98, 6.51, 7.22], [3.74, 5.86, 0.6], [3.25, 0.38, 6.11], [0.53, 2.17, 4.79], [3.25, 4.46, 5.13], [6.04, 4.94, 2.62], [8.25, 10.54, 4.77], [8.8, 8.49, 9.15], [0.0, 7.44, 3.99], [0.77, 7.69, 0.77], [4.16, 9.27, 0.22], [1.01, 0.47, 9.62], [3.44, 7.75, 3.41], [0.72, 4.33, 2.39]], "O": [[7.58, 6.12, 5.43], [3.36, 6.49, 5.04], [1.59, 6.84, 2.73], [6.53, 9.64, 5.39], [0.69, 9.19, 2.53], [2.23, 2.34, 6.04], [5.35, 4.62, 0.77], [3.57, 5.46, 9.31], [7.27, 1.13, 6.45], [1.27, 8.21, 5.55], [10.09, 8.84, 7.5], [2.89, 10.39, 9.7], [4.05, 1.98, 0.58], [1.13, 0.78, 0.94], [9.54, 7.77, 2.01], [4.92, 6.59, 7.11], [1.7, 2.35, 2.92], [7.13, 2.03, 9.04], [7.72, 9.55, 2.91], [0.53, 5.06, 8.37], [5.43, 10.39, 9.48], [4.37, 6.15, 2.6], [10.13, 3.2, 1.36], [1.44, 4.28, 4.36], [6.38, 5.14, 8.56], [6.99, 1.3, 3.74], [5.33, 7.64, 0.48], [2.76, 4.62, 7.07], [8.15, 10.48, 8.67], [10.35, 6.17, 5.65], [8.92, 6.49, 8.0], [5.01, 3.96, 6.15], [9.77, 0.82, 6.0], [8.85, 0.95, 0.82], [0.01, 5.68, 0.76], [9.57, 9.0, 4.79], [2.29, 2.19, 9.08], [7.03, 8.36, 7.97], [7.84, 9.15, 0.36], [6.77, 2.26, 0.99], [5.39, 8.41, 3.2], [4.51, 1.13, 7.58], [4.51, 3.64, 3.48], [3.81, 1.02, 2.91], [4.9, 3.22, 9.06], [4.83, 1.2, 5.13], [1.58, 10.5, 7.34], [3.19, 9.32, 2.0], [10.48, 1.86, 8.6], [2.56, 4.36, 1.42], [3.63, 9.37, 4.7], [1.45, 0.28, 4.71], [10.42, 9.44, 10.45], [7.8, 4.43, 1.43], [9.66, 0.8, 3.27], [0.09, 7.29, 9.45], [7.81, 3.54, 6.47], [9.72, 5.62, 3.26], [7.21, 3.9, 3.92], [5.67, 10.17, 1.41], [10.32, 3.34, 6.39], [7.13, 6.67, 2.43], [4.33, 9.32, 7.1], [8.73, 3.95, 9.26], [2.68, 7.6, 0.23], [2.37, 7.42, 7.79], [9.65, 3.22, 3.87], [8.36, 6.61, 10.44]], "Ti": [[3.5, 2.71, 2.11], [3.58, 7.72, 6.58], [8.74, 6.08, 1.6], [6.6, 8.38, 1.76], [0.36, 9.8, 6.14], [3.99, 1.55, 9.31], [9.69, 5.45, 9.52], [4.54, 4.73, 8.02]]}}, "density": {"method": "The volume that VASP's r²SCAN+rVV10 gave after the learned potential's quench.", "known_error": "It was 4% from the measured density (root mean square) in 45 oxide glasses and dense films.", "g_per_cm3": 8.55}, "thermal_conductivity": {"method": "Calculated by the harmonic theory of Allen and Feldman, in r²SCAN+rVV10 without spin, by our plane-wave PAW DFT code. That relaxed the cell's atoms again at its volume, to 0.003 eV/Å, and found its force constants by perturbation theory, at 500 eV and Γ. They were interpolated to 4×4×4 wavevectors, with the long-ranged forces of the Born charges. A mode's diffusivity sums its couplings to the others by the heat flux, and we gave that sum's delta function a Gaussian's standard deviation of 1.2 meV, which is four spacings of the lower half of the modes. The modes have Bose–Einstein statistics, and the structure is frozen at every temperature. Anharmonicity, the long free paths of sound waves, any electrons' heat and a film's interfaces are left out.", "known_error": "It usually reads low, and it failed its check on films. For about 55 bulk oxide glasses at room temperature, it gave a median 0.8 of the measured value, and 0.65 to 1.1 for eight in ten. About a quarter of those were measured as diffusivities, which we multiplied by our own heat capacities. For 19 oxide and nitride films the median was 0.8 too, but that range was 0.5 to 1.6, and it predicted the changes between one laboratory's films no better than assuming none. In–Zn and In–Ga–Zn oxides read 0.45 to 0.75, and no oxide of Hf or Zr could be checked. Other temperatures are nearly unchecked, and the cold values can be much lower still, as Si₃N₄'s was at 100 K.", "cautions": ["Some of these results are doubtful; see the notes after them."], "at_300_k_w_per_m_k": 0.869, "along_x_y_and_z_at_300_k_w_per_m_k": [0.881, 0.883, 0.842], "by_temperature_w_per_m_k": {"100 K": 0.398, "150 K": 0.569, "200 K": 0.702, "250 K": 0.799, "300 K": 0.869, "400 K": 0.956, "500 K": 1.0, "600 K": 1.03}, "notes_on_the_results": {"cautions": ["In this cell, the Bragg reflections are near or over our limit for a glass, so there may be some crystalline order."]}}, "dielectric_response": {"method": "Perturbation theory in r²SCAN+rVV10 by our DFT code, on a shifted 2×2×2 mesh, with the ions' part from the harmonic modes at Γ. One soft mode can dominate that part in a cell.", "known_error": "These weren't themselves checked against measurements. In 356 oxide cells both constants were a median 2% above those of a method in VASP, whose static constant erred by about 25% against measured oxides. That one was 1.6 to 1.8 times too high for five of nine films with much La or Zr, and only 0.4 to 0.6 of the four highest measured constants, those of Nb₂O₅, SrTa₂O₆, LaLuO₃ and a bismuth borate.", "electronic_dielectric_constant": 4.82, "static_dielectric_constant": 25.2, "mean_born_charges_e": {"Hf": 5.15, "O": -2.58, "Ti": 5.17}}, "run_times": ["r²SCAN+rVV10 relaxation, perturbation theory with a field and Allen–Feldman sums in our DFT code (102 atoms): 757 s on 16 vCPUs (AMD EPYC)."]}